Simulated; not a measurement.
{"formula": "Sb5O7I", "space_group": "P2_1/c", "property": "relaxed structure and ground state", "method": {"name": "vdW-DF-cx", "program": "VASP 6.6.1", "in_general": "The crystal is relaxed with density functional theory in VASP, a plane-wave PAW code, using vdW-DF-cx, a nonlocal van der Waals functional, with spin. DFT starts from a learned potential's guess (PET-MAD or PET-OMat) where that lies near the starting structure, and from the starting structure too where the guess goes far. A few collinear magnetic orders are tried wherever a moment survives, and the relaxation keeps the starting symmetry unless such an order lowers it. All this is at 0 K, for perfectly ordered crystals, without zero-point energy, spin–orbit coupling or a Hubbard U. VASP gives the energies, forces and stresses, and our own optimiser moves the atoms and the cell, with the stress corrected for the finite cutoff.", "caveats": ["Spin–orbit coupling, which is left out, may narrow this gap. In our tests on 207 iodides, pooled over methods from PBE and r²SCAN to hybrids and G₀W₀, it took 0.2 eV off the gap in the median, and up to 0.5."]}, "values": {"volume_Å3_per_atom": 18.48, "density_g_per_cm3": 5.86, "formation_energy_eV_per_atom": -1.25, "band_gap_eV": 2.44, "least_direct_gap_eV": 2.44, "magnetic_order": "none"}, "structure": {"cell": {"a": 6.739, "b": 12.524, "c": 13.321, "beta": 121.28}, "sites": [["Sb", "4e", 0.0397, 0.2361, 0.0989], ["Sb", "4e", 0.3319, 0.2393, 0.4329], ["Sb", "4e", 0.3262, 0.5448, 0.081], ["Sb", "4e", 0.3247, 0.5408, 0.5673], ["Sb", "4e", 0.3368, 0.7443, 0.2531], ["O", "4e", 0.0078, 0.6069, 0.4983], ["O", "4e", 0.1034, 0.6712, 0.0449], ["O", "4e", 0.3396, 0.2471, 0.5882], ["O", "4e", 0.3807, 0.671, 0.4906], ["O", "4e", 0.451, 0.624, 0.7158], ["O", "4e", 0.4705, 0.6117, -0.0026], ["O", "4e", 0.47, 0.1396, 0.2779], ["I", "4e", 0.0405, 0.0038, 0.7438]], "relaxed_in": "vdW-DF-cx", "starting_structure": "a measured one from the Crystallography Open Database", "before_relaxation": {"space_group": "P2_1/c", "cell": {"a": 6.772, "b": 12.726, "c": 13.392, "beta": 120.1}, "sites": [["Sb", "4e", 0.0404, 0.2379, 0.0939], ["Sb", "4e", 0.3243, 0.2419, 0.4316], ["Sb", "4e", 0.3278, 0.5523, 0.0819], ["Sb", "4e", 0.3326, 0.5504, 0.5758], ["Sb", "4e", 0.3494, 0.7447, 0.2619], ["O", "4e", 0.0258, 0.6164, 0.5074], ["O", "4e", 0.0916, 0.6661, 0.0389], ["O", "4e", 0.3351, 0.2486, 0.5853], ["O", "4e", 0.4076, 0.6659, 0.4989], ["O", "4e", 0.4617, 0.6346, 0.7175], ["O", "4e", 0.4736, 0.62, 0.0048], ["O", "4e", 0.4847, 0.141, 0.2787], ["I", "4e", 0.0305, 0.0048, 0.746]]}}, "measured": ["Measured at an unlisted temperature: a = 6.772 Å, b = 12.726 Å, c = 13.392 Å and β = 120.10° (Krämer, Acta Crystallographica B 31, 234, 1975; COD 2106366). The relaxed volume is 3.8% smaller. In the measured cell, the relaxed fractional coordinates put every atom within 0.18 Å of its measured place. One Sb atom's 3 nearest O in the measured crystal lie at a mean of 1.99 Å, and in the relaxed one the same atoms lie at a mean of 2.03 Å. Either the calculation or the measurement may be at fault, since published coordinates are often much less sure than the cell."], "notes_on_the_results": {"notes": ["Relaxed Sb₅O₇I: space group P2_1/c, 52 atoms in the primitive cell, 18.48 Å³ per atom, 5.86 g/cm³", "Neighbours: Sb1 has 5 O (3 at 1.99 to 2.11, 1 at 2.57 and 1 at 2.89 Å) [SbO₃ trigonal pyramid]. Sb2 has 4 O (3 at 1.98 to 2.05 and 1 at 2.95 Å) [SbO₃ trigonal pyramid; 1 more O at 3.21 Å]. Sb3 has 5 O (3 at 2.00 to 2.06 and 2 at 2.88 to 3.14 Å), 3 Sb (1 at 3.37, 1 at 3.42 and 1 at 3.63 Å) and 1 I at 3.62 Å [2 more O at 3.66 to 3.67 Å]. Sb4 has 4 O (3 at 1.99 to 2.06 and 1 at 2.68 Å) [SbO₃ trigonal pyramid]. Sb5 has 4 O (3 at 1.99 to 2.11 and 1 at 2.54 Å), 4 Sb at 3.37 to 3.63 Å and 1 I at 3.66 Å [3 more O at 3.16 to 3.48 Å]. O1, O2 and O4 have 3 Sb (2 at 1.99 to 2.06 and 1 at 2.54 to 2.68 Å, the nearest two 114 to 127° apart). O3 has 3 Sb (1 at 2.05 and 2 at 2.11 Å). O5 has 2 Sb at 1.99 Å (131° apart). O6 has 3 Sb (1 at 1.98, 1 at 2.00 and 1 at 2.88 Å, the nearest two 119° apart). O7 has 4 Sb (2 at 2.04, 1 at 2.89 and 1 at 2.95 Å, the nearest two 112° apart). I has 4 O at 3.52 to 3.63 Å and 8 Sb at 3.62 to 3.87 Å. The shortest Sb–Sb distance is 3.36 Å.", "The strongest bonds, judged by their lengths, form layers, and the shortest contact between those is Sb–O at 2.68 Å.", "Formation energy: −1.250 eV per atom, from rhombohedral Sb (space group R-3m), O₂ molecules and solid I₂ (space group Cmce).", "Magnetism: no moments survive from a start with parallel spins.", "Band gap (vdW-DF-cx): 2.44 eV, direct, at Γ. Spin–orbit coupling, which is left out, may narrow this gap. In our tests on 207 iodides, pooled over methods from PBE and r²SCAN to hybrids and G₀W₀, it took 0.2 eV off the gap in the median, and up to 0.5."]}, "run_times": {"this_calculation": ["The learned potential PET-MAD, first guess at the structure, which DFT may not use (52 atoms): 21 s on 4 vCPUs (AMD EPYC).", "VASP, vdW-DF-cx single point (52 atoms, 6 k-points, spin-polarised, light settings): 12 min on 32 vCPUs (AMD EPYC).", "The learned potential PET-OMat, finite-difference Hessian to precondition DFT's relaxation, 2 runs (52 atoms): 22 to 25 s each on 4 vCPUs (AMD EPYC).", "VASP, vdW-DF-cx relaxation, 2 runs (52 atoms): 72 min (6 k-points, 11 steps) and 75 min (24 k-points, 5 steps) on 32 vCPUs (AMD EPYC).", "VASP, vdW-DF-cx single point with band energies (52 atoms, 12 k-points, bands at 72 k-points): 83 min on 32 vCPUs (AMD EPYC).", "Together these used 129 vCPU-hours."]}}